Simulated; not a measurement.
{"formula": "Ag2Zn2Ga", "space_group": "P4/mbm", "property": "electric field gradients and quadrupole couplings", "method": {"name": "r²SCAN", "program": "dft", "known_error": "In our tests on 74 crystals, 83 quadrupole couplings of various elements lay typically 10% from the measured ones, and within 25% four times in five, though small ones can be far off."}, "notes": ["The gradients are for atoms at rest. Vzz is the tensor's principal value of largest size. A coupling is the size of eQVzz/h, for the isotope's tabulated quadrupole moment Q (Stone, IAEA, INDC(NDS)-0833, 2021)."], "caution": "Some of these results are doubtful; see the notes after them.", "structure": {"cell": {"a": 7.832, "c": 2.779}, "sites": [["Ag", "4g", 0.1278, 0.6278, 0], ["Zn", "4h", 0.3288, 0.8288, 0.5], ["Ga", "2a", 0, 0, 0]], "relaxed_in": "r²SCAN", "starting_structure": "a calculated one from the Alexandria database"}, "values": {"sites": {"Ag": {"Vzz_1e21_V_per_m2": 5.23, "asymmetry": 0.2}, "Zn": {"Vzz_1e21_V_per_m2": 5.56, "asymmetry": 0.24, "isotope": "67Zn", "quadrupole_coupling_size_MHz": 16.4, "highest_NQR_line_MHz": 4.87}, "Ga": {"Vzz_1e21_V_per_m2": -5.18, "asymmetry": 0.0, "Vzz_axis": "along c (towards a neighbouring Ga)", "isotope": "69Ga", "quadrupole_coupling_size_MHz": 21.4, "highest_NQR_line_MHz": 10.7}}}, "ground_state": {"method": "r²SCAN", "program": "dft", "energy_above_hull_meV_per_atom": 119, "magnetic_order": "none"}, "notes_on_the_results": {"notes": ["By Löwdin's projections, Ga's p orbital along the axis of Vzz holds 0.76 electrons, and the two across it 0.84 each on average. These counts move charge from anions to cations, so they compare only between sites with like neighbours, and to about 0.03 electron. In our tests an imbalance of under 0.2 electron followed the gradient poorly.", "At Ag and Zn, a coarser mesh of k-points may change the gradient by up to a quarter, or by 0.04 × 10²¹ V/m² where it is small."]}, "run_times": {"this_property": ["r²SCAN single point with electric field gradients (10 atoms, 2,304 k-points): 28 s on 16 vCPUs (Intel Xeon).", "r²SCAN single point with electric field gradients (10 atoms, 1,080 k-points): 51 s on 4 vCPUs (Intel Xeon).", "r²SCAN single point (10 atoms, 500 k-points): 41 s on 4 vCPUs (Intel Xeon).", "Together these used 14 vCPU-minutes."]}}